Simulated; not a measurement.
{"formula": "Ba3W2O9", "space_group": "R-3c", "property": "large polarons", "method": {"name": "r²SCAN, by Fröhlich's model and Feynman's solution of it, from the band masses, the Born charges and the vibrations at Γ", "program": "dft", "known_error": "In our tests on six simple semiconductors and halides, the electrons' coupling lay within 20% of the value that follows from measurements in five (listed by Devreese, arXiv:cond-mat/0004497) and was half of it in CuCl (whose measured phonon we took from memory), and holes, edges of d or f bands and compounds of Pb, Bi or Po weren't tested."}, "notes": ["Spin–orbit coupling is left out. Where an edge is made of the levels of W, other than s levels, it can change that carrier's mass severalfold, and the other values change with the mass.", "Masses are in electron masses, at the polar phonons' energy from each band edge, and α is the Fröhlich coupling. The model leaves out short-range forces, which can trap a carrier whatever its α.", "Here k is in the reciprocal vectors of the cell that is given.", "The remaining notes are on the crystal's structure and ground state.", "In a wide-gap oxide of Ti, V, Nb, Ta, Mo or W, the gap in r²SCAN is typically 0 to 15% below the measured edge of absorption, by our tests."], "caution": "Some of these results are doubtful; see the notes after them.", "structure": {"cell": {"a": 10.159, "c": 13.996}, "sites": [["Ba", "18e", 0.3291, 0, 0.25], ["W", "12c", 0, 0, 0.145], ["O", "18e", 0.8549, 0, 0.25], ["O", "36f", -0.0014, 0.1604, 0.0896]], "relaxed_in": "r²SCAN", "starting_structure": "a measured one from the Crystallography Open Database"}, "values": {"electron_frohlich_coupling": 7.22, "electron_polaron_binding_meV": null, "electron_polaron_mass_m_e": null, "hole_frohlich_coupling": 7.92, "hole_polaron_binding_meV": null, "hole_polaron_mass_m_e": null, "mean_longitudinal_polar_phonon_meV": 44}, "ground_state": {"method": "r²SCAN", "program": "dft", "energy_above_hull_meV_per_atom": 0, "magnetic_order": "none"}, "notes_on_the_results": {"notes": ["ε∞ is 3.91 and ε₀ is 17.5, and 1/ε∞ − 1/ε₀, as a mean over directions, is 0.199. The longitudinal polar modes that screen most lie between 18 and 104 meV. One mean stands for them only roughly.", "Electrons, at a point near k = (0.26, 0.26, 0): the conductivity mass is 3.4, and α uses ⟨√m⟩² = 3.8. Summed over the polar modes, α is 7.22, and with a mean phonon of 44 meV the length √(ħ/2mω) is 4.8 Å. The polaron is bound by 372 meV, and its mass is 96. With the band's anisotropy, the coupling adds to the polaron's mass, to first order, as α = 9.40 would in a round band. By direction and band, the masses run from about 1.4 to 18 or more, so one mass stands for them only roughly. The polaron's binding and mass count as no value, since so strongly coupled a carrier may well trap itself and hop, which a large polaron's model doesn't describe.", "Holes, at Γ: the conductivity mass is 4.7, and α uses ⟨√m⟩² = 4.5. Summed over the polar modes, α is 7.92, and with a mean phonon of 44 meV the length √(ħ/2mω) is 4.4 Å. The polaron is bound by 419 meV, and its mass is 140. The polaron's binding and mass count as no value, since so strongly coupled a carrier may well trap itself and hop, which a large polaron's model doesn't describe.", "Each band within 0.12 eV of an edge is calculated out to 0.4 Å⁻¹ from it, and interpolated smoothly between the calculated directions. The conductivity mass is from the carriers' mean squared speed in those bands, by Boltzmann's weights. Their kT is set to two fifths of the phonons' energy, so that a parabolic band's current would be carried at that energy.", "For the coupling and the range of masses, a band is taken as a parabola in each direction, which understates α and the polaron's mass where it flattens further out. Where it doesn't reach the phonons' energy, the parabola is fitted where it comes nearest to that, and is rough. In the coupling, a split-off band counts by its Boltzmann factor at 300 K, or is left out if it's over 0.04 eV away and flat in some direction. A polaron's mass is the conductivity mass times the factor that Feynman's whole solution gives for the ellipsoid that best fits its band."]}, "run_times": {"this_property": ["r²SCAN DFPT Γ-point phonons, permittivity and Born charges with their ground state (28 atoms, 3×3×3 k-mesh, 4×4×4 k-mesh for the field's response in a reduced basis): 4.2 min on 16 vCPUs (AMD EPYC).", "r²SCAN single point with band energies, 2 runs (28 atoms, 3×3×3 k-mesh): 17 s (bands at 56 k-points) and 69 s (bands at 196 k-points) on 16 vCPUs (Intel Xeon).", "Together these used 90 vCPU-minutes."]}}